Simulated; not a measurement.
{"material": "amorphous C₅₂Si₂₅H₂₃ at 2.574 g/cm³", "family": "covalent amorphous films", "design": {"base": "C", "second": "Si", "second_percent": 25, "third": "H", "third_percent": 23, "fourth": null, "fourth_percent": 0, "packing": 102}, "nominal_atomic_percent": {"C": 52.0, "H": 23.0, "Si": 25.0}, "method": "One cell of this glass, which learned potentials quenched from the melt and DFT then relaxed. One cell's values scatter about the glass's. Springs hindered gas molecules from forming while it was hot, and where there is Si they also hinder any O from bonding to C or H. The density is an input. So fast a quench leaves far more dangling bonds than a real film has, and the composition may really crystallise or unmix. VASP then calculated the cells in r²SCAN+rVV10 at one k-point, without spin. A cell counts as relaxed if no force is over 0.15 eV/Å. A learned potential proposes how the ions follow a strain or a field, and directions in which it slides are pinned. That can leave one cell's modulus a fifth too high. The moduli are Voigt's averages, an upper bound. Neighbours are counted within 0.4 Å of the sum of their covalent radii but not across four-membered rings, and their means are over the atoms other than hydrogen. The mean bond length averages each kind of bond's median, and leaves out bonds to hydrogen. The formation energy is from the elements' crystals and molecules, whose runs had their own cutoff and k-meshes, with no correction. The electrons' responses are plain r²SCAN's. The spectrum is of independent electrons on a finer mesh, with the empty bands raised by HSE06's shift. The index is at 633 nm, from ε∞ in a finite field, with that spectrum's dispersion. A defect's absorption can pull a cell's index below √ε∞.", "check_against_measurements": {"summary": "Against measurements on deposited films, at their measured densities, this method's mean error, and its root-mean-square error in a change, were: Young's modulus 15% high and 31% (9 cases, and 4 with no value); index 31% high and 76% (10 cases, and 7 with no value); dielectric constant κ 4% low and 23% (13 cases, and 1 with no value). Over amorphous materials of all sorts, they were 1% high and 2% for 50 bond lengths, and 1% high and 13% for 53 coordination numbers. The index did no better than predicting no change. No formation energy or thermal conductivity was compared.", "properties": {"Young's modulus": {"bar": "missed, with an error in a change of 31%, against a bar of 22% and 143% for predicting no change", "least_change_taken_as_resolved": "37%"}, "dielectric constant κ": {"bar": "missed, with an error in a change of 23%, against a bar of 15% and 40% for predicting no change", "least_change_taken_as_resolved": "27%"}, "mean bond length": {"bar": "missed, with an error in a change of 2.7% among films, against a bar of 2% and 22% for predicting no change", "least_change_taken_as_resolved": "4%"}, "mean coordination number": {"bar": "missed, with an error in a change of 13% (15% among films), against a bar of 10% and 69% for predicting no change", "least_change_taken_as_resolved": "17%"}}, "failed": {"refractive index": "an error in a change of 76%, against a bar of 3.5% and 18% for predicting no change"}}, "atoms_in_the_cell": {"C": 64, "H": 28, "Si": 31}, "density_g_per_cm3": 2.574, "youngs_modulus_gpa": 230.423, "mean_coordination": 3.758, "mean_bond_length_angstrom": 1.785, "formation_energy_ev_per_atom": 0.278, "pressure_gpa": 6.145, "bulk_modulus_gpa": 157.542, "shear_modulus_gpa": 91.712, "failures": [], "structure_from_the_learned_potential": {"cubic_cell_side_angstrom": 10.246, "positions_angstrom": {"C": [[0.935, 0.391, 7.266], [5.356, 0.941, 8.818], [3.582, 1.047, 6.934], [5.199, 5.156, 1.517], [5.983, 3.915, 1.883], [7.83, 2.346, 5.284], [0.637, 3.019, 5.649], [5.82, 8.178, 6.348], [8.494, 1.192, 5.932], [8.687, 0.825, 9.359], [2.171, 5.899, 6.223], [6.809, 7.959, 3.7], [1.581, 9.418, 0.644], [8.078, 0.989, 0.408], [7.097, 0.011, 0.779], [6.713, 3.046, 5.932], [9.342, 2.05, 8.69], [0.279, 5.377, 9.879], [7.743, 5.892, 5.962], [8.261, 2.694, 3.904], [9.679, 8.332, 1.462], [8.568, 1.925, 1.362], [2.321, 3.42, 7.967], [6.64, 1.379, 2.724], [6.078, 6.306, 1.023], [9.554, 4.874, 7.288], [0.389, 9.413, 3.901], [3.648, 8.019, 2.653], [4.791, 0.33, 7.545], [0.476, 1.222, 2.708], [4.988, 3.116, 2.697], [7.937, 7.282, 8.778], [2.455, 3.603, 0.855], [7.908, 8.7, 9.367], [0.888, 8.132, 1.12], [5.618, 2.07, 3.492], [5.236, 3.413, 7.973], [6.946, 9.037, 0.087], [8.691, 8.921, 6.41], [1.067, 0.381, 3.66], [9.81, 2.719, 1.031], [0.773, 8.189, 4.424], [0.64, 2.462, 2.101], [5.076, 9.941, 2.272], [7.929, 10.212, 6.162], [7.94, 1.954, 2.646], [4.872, 5.525, 4.779], [6.245, 0.348, 1.869], [3.767, 8.123, 4.08], [0.144, 2.435, 9.8], [7.896, 4.402, 9.85], [2.252, 0.738, 4.423], [2.874, 6.572, 0.307], [4.521, 8.769, 1.83], [8.778, 9.745, 8.924], [5.082, 2.418, 9.109], [3.763, 2.349, 6.09], [6.613, 3.251, 7.338], [2.44, 3.858, 3.505], [0.583, 7.635, 8.333], [2.85, 8.555, 6.533], [3.896, 3.501, 7.07], [1.7, 3.51, 2.176], [8.849, 5.053, 6.008]], "H": [[3.928, 9.162, 4.399], [10.196, 7.484, 4.507], [7.189, 3.69, 0.01], [9.598, 9.464, 3.594], [7.721, 7.441, 3.986], [4.649, 0.165, 3.145], [9.374, 9.355, 1.274], [4.087, 2.522, 9.526], [9.415, 8.07, 2.474], [2.445, 9.238, 10.246], [2.606, 1.038, 9.491], [1.939, 10.053, 1.451], [6.738, 7.92, 2.628], [0.862, 9.987, 0.057], [6.429, 0.787, 8.82], [9.877, 0.712, 2.278], [9.109, 8.642, 5.45], [0.74, 1.536, 9.962], [6.929, 6.439, 1.704], [4.065, 4.562, 9.39], [6.949, 9.013, 3.945], [6.335, 3.288, 1.075], [4.982, 0.402, 9.693], [2.928, 2.632, 0.676], [3.193, 0.576, 3.886], [4.253, 2.69, 1.996], [5.748, 2.661, 9.931], [9.03, 7.72, 0.841]], "Si": [[4.424, 8.721, 7.448], [6.544, 4.835, 5.102], [9.33, 4.576, 0.809], [3.912, 5.235, 6.319], [10.033, 1.702, 6.796], [9.558, 3.826, 4.621], [2.256, 1.487, 8.139], [1.171, 6.954, 10.01], [8.283, 3.554, 8.274], [9.585, 6.28, 8.508], [1.119, 4.378, 6.794], [3.653, 4.97, 0.541], [5.373, 1.868, 5.203], [6.072, 10.102, 6.122], [5.478, 7.988, 0.506], [2.278, 2.554, 4.866], [4.156, 4.661, 3.287], [2.157, 7.248, 7.539], [2.23, 7.102, 1.997], [7.403, 4.224, 3.128], [3.948, 7.236, 9.184], [2.322, 7.537, 5.101], [6.908, 5.922, 9.591], [9.18, 5.666, 2.852], [2.323, 10.214, 6.131], [10.049, 9.221, 7.715], [5.356, 7.386, 4.713], [7.486, 7.506, 6.889], [1.379, 3.858, 9.578], [5.151, 5.369, 8.26], [1.184, 5.161, 3.006]]}}, "structure_relaxed_by_dft": {"cubic_cell_side_angstrom": 10.246, "positions_angstrom": {"C": [[0.94, 0.391, 7.246], [5.364, 0.952, 8.852], [3.606, 1.047, 6.936], [5.208, 5.158, 1.533], [6.032, 3.934, 1.918], [7.692, 2.305, 5.246], [0.64, 3.006, 5.628], [5.813, 8.178, 6.407], [8.454, 1.201, 5.922], [8.696, 0.811, 9.344], [2.179, 5.898, 6.25], [6.821, 7.991, 3.74], [1.56, 9.394, 0.614], [8.095, 0.974, 0.39], [7.12, 10.235, 0.754], [6.683, 3.124, 5.928], [9.349, 2.033, 8.676], [0.272, 5.332, 9.85], [7.773, 5.907, 5.936], [8.23, 2.735, 3.891], [9.649, 8.344, 1.47], [8.57, 1.928, 1.343], [2.348, 3.404, 7.954], [6.65, 1.365, 2.686], [6.102, 6.304, 1.048], [9.546, 4.844, 7.249], [0.38, 9.404, 3.924], [3.632, 8.059, 2.651], [4.821, 0.349, 7.567], [0.469, 1.22, 2.716], [5.058, 3.12, 2.751], [7.956, 7.262, 8.783], [2.458, 3.594, 0.869], [7.927, 8.676, 9.367], [0.862, 8.128, 1.146], [5.6, 1.985, 3.489], [5.215, 3.418, 8.007], [6.944, 9.023, 0.059], [8.701, 8.91, 6.397], [1.068, 0.364, 3.653], [9.831, 2.694, 1.004], [0.76, 8.187, 4.49], [0.642, 2.455, 2.098], [5.018, 10.021, 2.16], [7.929, 10.201, 6.148], [7.939, 1.966, 2.623], [4.857, 5.555, 4.802], [6.264, 0.354, 1.819], [3.782, 8.146, 4.084], [0.164, 2.4, 9.779], [7.891, 4.382, 9.844], [2.263, 0.735, 4.408], [2.858, 6.548, 0.315], [4.507, 8.802, 1.821], [8.79, 9.727, 8.915], [5.054, 2.42, 9.139], [3.778, 2.354, 6.099], [6.591, 3.267, 7.356], [2.449, 3.857, 3.495], [0.585, 7.622, 8.351], [2.85, 8.572, 6.55], [3.871, 3.491, 7.101], [1.707, 3.5, 2.18], [8.865, 5.043, 5.948]], "H": [[3.962, 9.193, 4.404], [10.19, 7.468, 4.58], [7.152, 3.676, 10.207], [9.581, 9.467, 3.629], [7.732, 7.457, 4.015], [4.536, 0.383, 2.936], [9.354, 9.367, 1.246], [4.04, 2.496, 9.519], [9.37, 8.132, 2.491], [2.462, 9.182, 0.03], [2.622, 1.02, 9.512], [1.861, 10.086, 1.4], [6.725, 7.966, 2.666], [0.86, 9.906, 10.196], [6.445, 0.832, 8.854], [9.85, 0.715, 2.312], [9.087, 8.627, 5.423], [0.759, 1.492, 9.926], [6.944, 6.452, 1.745], [3.998, 4.531, 9.39], [6.964, 9.048, 4.001], [6.409, 3.313, 1.118], [4.98, 0.406, 9.721], [2.949, 2.627, 0.679], [3.216, 0.588, 3.882], [4.34, 2.7, 2.015], [5.683, 2.68, 9.996], [9.011, 7.691, 0.867]], "Si": [[4.398, 8.751, 7.488], [6.523, 4.853, 5.107], [9.325, 4.524, 0.769], [3.928, 5.246, 6.354], [10.031, 1.703, 6.775], [9.6, 3.839, 4.545], [2.266, 1.465, 8.149], [1.139, 6.914, 10.042], [8.252, 3.522, 8.268], [9.592, 6.24, 8.482], [1.125, 4.357, 6.794], [3.672, 4.941, 0.53], [5.386, 1.832, 5.213], [6.084, 10.087, 6.166], [5.488, 7.968, 0.514], [2.291, 2.547, 4.859], [4.178, 4.666, 3.309], [2.159, 7.257, 7.546], [2.226, 7.121, 2.008], [7.436, 4.314, 3.139], [3.951, 7.206, 9.194], [2.329, 7.541, 5.109], [6.918, 5.91, 9.606], [9.21, 5.691, 2.761], [2.338, 10.225, 6.111], [10.058, 9.211, 7.694], [5.357, 7.398, 4.749], [7.511, 7.496, 6.914], [1.399, 3.828, 9.57], [5.191, 5.34, 8.278], [1.206, 5.191, 3.023]]}}, "run_times": ["melt and quenches on learned NEPs in LAMMPS, and an anneal on PET-MAD-S 1.6, 6 runs (121 to 123 atoms): 3,813 to 4,821 s each on 4 vCPUs (AMD EPYC, Intel Xeon).", "r²SCAN+rVV10 relaxation in VASP, 6 runs (121 to 123 atoms): 493 to 1,069 s each on 16 vCPUs (AMD EPYC).", "r²SCAN response to a field in VASP, with no result, 2 runs: 46 to 69 s each on 16 vCPUs (AMD EPYC, Intel Xeon).", "r²SCAN+rVV10 elastic constants in VASP, 6 runs (121 to 123 atoms): 758 to 1,373 s each on 16 vCPUs (AMD EPYC, Intel Xeon).", "HSE06 levels in VASP, 4 runs (121 to 122 atoms): 67 to 353 s each on 16 vCPUs (AMD EPYC, Intel Xeon).", "r²SCAN optical spectrum in VASP, 4 runs (121 to 122 atoms): 256 to 376 s each on 16 vCPUs (AMD EPYC, Intel Xeon).", "r²SCAN response to a field in VASP, 2 runs (121 to 122 atoms): 1,102 to 1,440 s each on 16 vCPUs (AMD EPYC).", "r²SCAN+rVV10 force constants in VASP, with no result: 509 s on 16 vCPUs (AMD EPYC).", "r²SCAN+rVV10 force constants in VASP (122 atoms): 579 s on 16 vCPUs (Intel Xeon)."]}